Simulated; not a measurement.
{"formula": "KBiCuBr5", "space_group": "C2/c", "property": "electric field gradients and quadrupole couplings", "method": {"name": "r²SCAN+rVV10", "program": "dft", "known_error": "In our tests on 74 crystals, 83 quadrupole couplings of various elements lay typically 10% from the measured ones, and within 25% four times in five, though small ones can be far off."}, "notes": ["The gradients are for atoms at rest. Vzz is the tensor's principal value of largest size. A coupling is the size of eQVzz/h, for the isotope's tabulated quadrupole moment Q (Stone, IAEA, INDC(NDS)-0833, 2021, and for Bi arXiv:2503.19488). A site's number counts its element's sites in the structure's order. The gradients are calculated with harder PAW data than usual, which can change the gradients at elements other than Bi by about a tenth.", "Spin–orbit coupling is left out, which can move the gradients at and beside Bi. In our tests it moved some heavy elements' by next to nothing, and Bi's in Bi₂Se₃ by over half.", "The remaining notes are on the crystal's structure and ground state.", "r²SCAN binds monovalent Cu in halides too weakly against divalent Cu and the metal, by 0.3 to 0.5 eV for each Cu atom in our tests against measurement. So it makes the real CuCl, CuBr and CuI unstable, and halides with less Cu too stable.", "r²SCAN+rVV10 puts Cu's and Ag's filled d levels too high, so such a compound's gap is typically 1 to 2 eV too narrow, and can close.", "With spin–orbit coupling a gap in r²SCAN+rVV10 is usually too narrow, so it needn't be nearer the real one than the gap without."], "caution": "Some of these results are doubtful; see the notes after them.", "structure": {"cell": {"a": 9.005, "b": 12.245, "c": 10.171, "beta": 111.83}, "sites": [["K", "4e", 0, 0.3719, 0.25], ["Bi", "4a", 0, 0, 0], ["Cu", "4e", 0, 0.6879, 0.25], ["Br", "4e", 0, 0.1041, 0.25], ["Br", "8f", 0.1316, 0.2057, 0.6257], ["Br", "8f", 0.1796, 0.4219, 0.9474]], "relaxed_in": "r²SCAN+rVV10", "starting_structure": "a calculated one from the Alexandria database"}, "values": {"sites": {"K": {"Vzz_1e21_V_per_m2": 1.85, "asymmetry": 0.34, "isotope": "39K", "quadrupole_coupling_size_MHz": 2.7, "highest_NQR_line_MHz": 1.37}, "Bi": {"Vzz_1e21_V_per_m2": 17.3, "asymmetry": 0.19, "Vzz_axis": "at 14° to its shortest bond (to Br)", "isotope": "209Bi", "quadrupole_coupling_size_MHz": 177, "highest_NQR_line_MHz": 29.4}, "Cu": {"Vzz_1e21_V_per_m2": 0.72, "asymmetry": 0.73, "isotope": "63Cu", "quadrupole_coupling_size_MHz": 3.84, "highest_NQR_line_MHz": 2.09}, "Br1": {"Vzz_1e21_V_per_m2": 24.3, "asymmetry": 0.85, "isotope": "79Br", "quadrupole_coupling_size_MHz": 181, "highest_NQR_line_MHz": 101}, "Br2": {"Vzz_1e21_V_per_m2": 22.0, "asymmetry": 0.55, "isotope": "79Br", "quadrupole_coupling_size_MHz": 164, "highest_NQR_line_MHz": 86.1}, "Br3": {"Vzz_1e21_V_per_m2": 24.1, "asymmetry": 0.48, "isotope": "79Br", "quadrupole_coupling_size_MHz": 180, "highest_NQR_line_MHz": 93.3}}}, "ground_state": {"method": "r²SCAN+rVV10", "program": "dft", "energy_above_hull_meV_per_atom": 42, "magnetic_order": "none"}, "notes_on_the_results": {"notes": ["By Löwdin's projections, Bi's p orbital along the axis of Vzz holds 0.64 electrons, and the two across it 0.69 each on average. These counts move charge from anions to cations, so they compare only between sites with like neighbours, and to about 0.03 electron. In our tests an imbalance of under 0.2 electron followed the gradient poorly.", "Where the asymmetry is near 1, Vzz's sign and axis say little."]}, "run_times": {"this_property": ["r²SCAN+rVV10 single point with electric field gradients (16 atoms, 84 k-points, 800 eV cutoff): 39 s on 16 vCPUs (AMD EPYC).", "r²SCAN+rVV10 single point (16 atoms, 84 k-points): 20 s on 16 vCPUs (Intel Xeon).", "Together these used 16 vCPU-minutes."]}}